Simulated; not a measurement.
{"formula": "RuIrF6", "space_group": "P312", "property": "band gap and magnetic moments under pressure", "method": {"name": "r²SCAN, from cells of slightly less and more volume with the shape and atoms relaxed, at 0 K", "program": "dft", "known_error": "In our tests of r²SCAN on nine mostly stiff crystals without moments, the gap's dE/d ln V was on average 1.0 eV from the measured one and its dE/dP 7 meV per GPa, though a soft crystal's error per GPa can be many times that, and those tests say nothing of a magnet's slopes."}, "notes": ["The slopes leave out spin–orbit coupling, which can change them.", "The remaining notes are on the crystal's structure and ground state.", "With spin–orbit coupling a gap in r²SCAN is usually too narrow, so it needn't be nearer the real one than the gap without.", "The magnetic orders were compared without spin–orbit coupling, which is strong on Ru, and can change which is lowest.", "r²SCAN can choose the wrong magnetic order, or give one to a crystal that really has none."], "caution": "Some of these results are doubtful; see the notes after them.", "values": {"gap_slope_with_pressure_meV_per_GPa": 2.2, "gap_slope_with_log_volume_eV": -0.24, "least_direct_gap_slope_with_log_volume_eV": 0.66, "log_moment_slope_with_log_volume": 0.35, "hydrostatic_bulk_modulus_GPa": 113}, "structure": {"cell": {"a": 4.882, "c": 4.582}, "sites": [["Ru", "1a", 0, 0, 0], ["Ir", "1d", "1/3", "2/3", 0.5], ["F", "6l", 0.3395, 0.0098, 0.2532]], "relaxed_in": "r²SCAN", "starting_structure": "a calculated one from the Alexandria database"}, "ground_state": {"method": "r²SCAN", "program": "dft", "energy_above_hull_meV_per_atom": 34, "band_gap_eV": 0.72, "band_gap_with_spin_orbit_eV": 0.53, "magnetic_order": "antiferromagnetic"}, "notes_on_the_results": {"notes": ["With 2% less and more volume (steps of 0.02 in ln V), and the shape and atoms relaxed, in the same magnetic order, the pressure changes by +2.38 and −2.14 GPa, which is a bulk modulus of 113 GPa. Each 1% of volume changes a by 0.40% and c by 0.20%.", "The r²SCAN gap changes by +1 meV when squeezed and by −8 meV when stretched, so dE/d ln V is −0.24 eV and dE/dP is 2.2 meV per GPa. The two sides differ, so that slope is rough.", "The least direct gap changes by −14 meV when squeezed and by +12 meV when stretched, so its dE/d ln V is 0.66 eV and its dE/dP is −5.8 meV per GPa.", "The integral of the spin density's size, which is 0.14 μB per atom, changes by −0.67% when squeezed and by +0.74% when stretched, so d ln m/d ln V is 0.35.", "A slope of under 1 eV in the volume is within the method's error, so even its sign is unsure.", "The remaining notes are on the crystal's structure and ground state.", "Without a U, the gap in r²SCAN of a compound with moments on an open d shell can be several times too narrow."]}, "run_times": {"this_property": ["r²SCAN relaxation in a fixed cell, 5 runs (16 atoms, 256 k-points, spin-polarised): from 21 s (1 step) to 49 s (4 steps) on 16 vCPUs (Intel Xeon), summing to 2.9 min.", "r²SCAN single point with band energies, 3 runs (16 atoms, 256 k-points, bands at 26 k-points, spin-polarised): 21 to 24 s each on 16 vCPUs (Intel Xeon), summing to 68 s.", "Together these used 65 vCPU-minutes."]}}